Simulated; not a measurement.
{"material": "amorphous La₅₉Ti₂₈Al₈Hf₅ oxide", "nominal_atomic_percent": {"Al": 3.0, "Hf": 1.88, "La": 22.14, "O": 62.48, "Ti": 10.51}, "how_its_cells_were_made": "The learned potential PET-MAD-S 1.6 cooled 6 melts of about 102 atoms (starting temperature 3600 to 4200 K) at 79 to 92 K/ps, with its pressure corrected to DFT's, to 45% of their starting temperature, and then to 300 K in a few ps. VASP, in r²SCAN+rVV10 without spin, then relaxed each glass's atoms and volume at 0 K. Springs kept the hot anions from pairing. So fast a quench leaves more disorder than a real glass has, and the composition may really crystallise or unmix.", "cell": "Number 6 of 6. One cell's values scatter about the glass's.", "atoms_in_the_cell": {"Al": 3, "Hf": 2, "La": 23, "O": 65, "Ti": 11}, "structure": {"method": "A learned potential's quench, last relaxed in r²SCAN+rVV10 by our DFT code.", "cubic_cell_side_angstrom": 11.601, "positions_angstrom": {"Al": [[2.1, 3.97, 1.77], [8.04, 10.95, 4.4], [9.74, 1.46, 3.27]], "Hf": [[4.63, 8.39, 5.78], [9.21, 7.32, 1.29]], "La": [[4.95, 11.35, 3.93], [5.06, 5.57, 0.09], [3.3, 0.59, 0.67], [3.77, 5.05, 5.81], [1.27, 1.61, 3.71], [5.37, 2.82, 9.04], [5.92, 8.44, 2.22], [10.14, 10.6, 1.18], [10.09, 3.05, 8.81], [1.8, 9.22, 4.03], [7.1, 2.1, 0.86], [2.17, 8.78, 11.16], [1.93, 3.53, 9.9], [3.41, 11.07, 8.33], [6.05, 10.67, 10.91], [10.98, 11.53, 6.58], [6.88, 10.8, 7.22], [8.42, 7.96, 9.75], [8.39, 7.82, 5.06], [10.82, 3.13, 0.83], [7.61, 3.6, 6.18], [11.32, 4.97, 4.47], [0.94, 8.2, 7.54]], "O": [[6.37, 3.82, 10.92], [5.31, 10.59, 1.6], [8.93, 2.88, 2.57], [8.9, 3.39, 11.14], [5.41, 3.42, 4.9], [0.11, 5.45, 8.09], [2.95, 8.74, 8.79], [3.9, 4.41, 10.15], [2.62, 11.48, 3.11], [4.65, 10.38, 6.24], [1.03, 10.89, 0.14], [8.33, 0.33, 11.43], [3.68, 10.56, 10.72], [10.59, 6.81, 5.78], [2.38, 5.48, 0.96], [0.86, 10.68, 8.61], [10.64, 1.53, 4.77], [1.83, 6.25, 3.88], [5.34, 1.29, 11.21], [4.39, 6.98, 7.5], [6.67, 8.35, 6.67], [7.68, 3.43, 8.58], [2.65, 8.01, 5.87], [3.36, 3.8, 2.99], [5.49, 9.44, 8.9], [11.06, 1.09, 2.13], [1.95, 2.66, 0.65], [7.72, 6.08, 11.49], [6.99, 9.59, 3.96], [10.26, 8.6, 2.35], [8.62, 4.91, 4.45], [9.92, 4.15, 6.64], [8.1, 6.14, 6.85], [5.23, 1.75, 2.51], [9.3, 5.45, 9.23], [10.32, 7.6, 8.42], [11.52, 4.52, 10.62], [6.49, 4.22, 2.16], [0.48, 2.21, 7.95], [10.28, 7.24, 11.19], [4.23, 9.0, 3.9], [9.3, 0.77, 8.17], [6.99, 0.54, 5.16], [1.14, 7.13, 9.89], [9.0, 10.22, 5.68], [3.22, 3.17, 7.62], [1.91, 0.86, 5.95], [6.35, 6.71, 9.14], [2.2, 8.26, 1.86], [1.51, 3.64, 5.4], [5.47, 0.6, 8.43], [5.73, 4.66, 7.18], [8.01, 8.8, 0.52], [9.85, 5.38, 1.97], [4.55, 6.5, 2.29], [5.49, 6.57, 5.25], [7.79, 6.81, 2.75], [0.42, 9.71, 5.79], [10.89, 1.37, 10.47], [10.42, 10.36, 10.37], [0.61, 3.76, 2.67], [4.44, 7.75, 11.0], [2.19, 1.1, 9.94], [8.76, 0.04, 2.98], [7.95, 10.27, 9.31]], "Ti": [[7.93, 4.65, 10.33], [10.04, 5.92, 7.33], [1.78, 2.46, 6.76], [2.75, 6.62, 2.36], [8.25, 4.89, 2.75], [11.22, 6.22, 9.89], [6.29, 6.43, 7.3], [5.13, 3.4, 3.16], [0.63, 0.11, 10.15], [9.19, 11.53, 9.84], [4.61, 7.95, 9.14]]}}, "density": {"method": "The volume that VASP's r²SCAN+rVV10 gave after the learned potential's quench.", "known_error": "It was 4% from the measured density (root mean square) in 45 oxide glasses and dense films.", "g_per_cm3": 5.53}, "thermal_conductivity": {"method": "Calculated by the harmonic theory of Allen and Feldman, in r²SCAN+rVV10 without spin, by our plane-wave PAW DFT code. That relaxed the cell's atoms again at its volume, to 0.003 eV/Å, and found its force constants by perturbation theory, at 500 eV and Γ. They were interpolated to 4×4×4 wavevectors, with the long-ranged forces of the Born charges. A mode's diffusivity sums its couplings to the others by the heat flux, and we gave that sum's delta function a Gaussian's standard deviation of 0.92 meV, which is four spacings of the lower half of the modes. The modes have Bose–Einstein statistics, and the structure is frozen at every temperature. Anharmonicity, the long free paths of sound waves, any electrons' heat and a film's interfaces are left out.", "known_error": "It usually reads low, and it failed its check on films. For about 55 bulk oxide glasses at room temperature, it gave a median 0.8 of the measured value, and 0.65 to 1.1 for eight in ten. About a quarter of those were measured as diffusivities, which we multiplied by our own heat capacities. For 19 oxide and nitride films the median was 0.8 too, but that range was 0.5 to 1.6, and it predicted the changes between one laboratory's films no better than assuming none. In–Zn and In–Ga–Zn oxides read 0.45 to 0.75, and no oxide of Hf or Zr could be checked. Other temperatures are nearly unchecked, and the cold values can be much lower still, as Si₃N₄'s was at 100 K.", "cautions": ["Some of these results are doubtful; see the notes after them."], "at_300_k_w_per_m_k": 0.686, "along_x_y_and_z_at_300_k_w_per_m_k": [0.677, 0.683, 0.697], "by_temperature_w_per_m_k": {"100 K": 0.364, "150 K": 0.492, "200 K": 0.581, "250 K": 0.642, "300 K": 0.686, "400 K": 0.739, "500 K": 0.768, "600 K": 0.785}, "notes_on_the_results": {"cautions": ["In this cell, some interpolated modes away from Γ are imaginary, and are left out."]}}, "dielectric_response": {"method": "Perturbation theory in r²SCAN+rVV10 by our DFT code, on a shifted 2×2×2 mesh, with the ions' part from the harmonic modes at Γ. One soft mode can dominate that part in a cell.", "known_error": "These weren't themselves checked against measurements. In 356 oxide cells both constants were a median 2% above those of a method in VASP, whose static constant erred by about 25% against measured oxides. That one was 1.6 to 1.8 times too high for five of nine films with much La or Zr, and only 0.4 to 0.6 of the four highest measured constants, those of Nb₂O₅, SrTa₂O₆, LaLuO₃ and a bismuth borate.", "electronic_dielectric_constant": 4.16, "static_dielectric_constant": 21.7, "mean_born_charges_e": {"Al": 2.63, "Hf": 4.48, "La": 4.16, "O": -2.43, "Ti": 4.13}}, "run_times": ["r²SCAN+rVV10 relaxation, perturbation theory with a field and Allen–Feldman sums in our DFT code (104 atoms): 808 s on 16 vCPUs (AMD EPYC)."]}